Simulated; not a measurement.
{"material": "amorphous Ga₂O₃", "defect": "Hf in place of Ga", "method": "These results are calculated by density functional theory, in the hybrid HSE06 unless a key names another functional. The film is modelled by 6 periodic cells, with no surface, which were chosen from 8 for a low energy and a wide gap. First the learned potential PET-MAD-S 1.6 quenched them from the melt at about 50 K/ps, with springs to keep hot anions from pairing. r²SCAN then aged each by keeping whichever of over 100 local disturbances lowered it, and r²SCAN+rVV10 relaxed it to zero stress. Plain r²SCAN then relaxed its atoms once more. Each site is a random Ga atom of a cell. The film only relaxes about the defect, and isn't melted or annealed with it, so an impurity that was there during growth may be bonded otherwise. Our plane-wave PAW DFT code relaxed each charge at fixed volume and spin, first in r²SCAN (500 eV) from distorted starts and from the neighbouring charges' structures, and then in HSE06 (450 eV) from the best of those, at the k-point (¼, ¼, ¼), with Γ too for the band edges. Spin–orbit coupling and zero-point motion are left out. Charged cells have Kumagai and Oba's correction, and vertical levels that of Gake et al., both in our own code, with the film's dielectric constants from perturbation theory in r²SCAN, at Γ in one to three of its cells.", "known_error": "In our tests, mostly on vacancies, H and main-group guests in oxides and nitrides, a site's thermodynamic level in HSE06 moved by 0.05 eV in VASP at the same structures (root mean square), by 0.2 in a cell four times as large, and by 0.2 with 60% more starts, which moved a mean of six sites by 0.1. Most hardly moved, and a few by 1 eV or more. Those starts moved HSE06's vertical levels by 0.4 eV, and formation energies in both HSE06 and r²SCAN by 0.2, apart from two sites in Si₃N₄. Where we compared them, HSE06's gaps of such cells lay from about 1.5 eV under measured ones (SiO₂ and AlN) to about 1 over (Nb₂O₅), so whether a level near an edge is in a real film's gap isn't settled.", "check_against_measurements": "In HSE06, eleven vertical levels in amorphous oxides were 0.9 eV from measured absorption, photoemission and detrapping energies (root mean square), which misses our bar of 0.6, though an absorption also has the attraction that these leave out. The error in a change was 1.2 eV, against 2.1 for predicting none. HSE06's thermodynamic levels in two silicate glasses failed against redox potentials in melts: under 80% of pairs were in order, and changes were worse than predicting none. A melt compensates each charge and these cells don't, and the errors follow the defect's charge, by about 1 eV for each unit.", "definitions": "A level is the Fermi level at which two relaxed charges are equal in energy, whatever barrier lies between them. A vertical level keeps the atoms of its first charge, and has no attraction between electron and hole. Each method's edges are its own highest filled and lowest empty levels of the same cell with nothing added. They can be tail states, and they and the film's own traps can lie on the miscoordinated atoms that a fast quench leaves. U is the level at which a charge gains an electron less that at which it loses one. It is given only at sites where every carrier is on or beside the defect, and the spin on the Hf changes in both steps with no bond between anions made or broken, so its mean needn't be the difference of the mean levels. A carrier counts as spread if under about half of it lies in a sphere of 15 atoms' volume. So small a cell can't hold a shallow, hydrogen-like state. A state with no unpaired electron is spin-restricted. Each method has its own state of each charge, which is the lowest that it found, except that one with a spread carrier has to be 0.7 eV lower to count, and one with a carrier trapped elsewhere 0.5 eV. Charges that weren't tried can be lower, as the film itself can trap further carriers. A bond is any contact within 0.45 Å of the covalent radii's sum that no third atom bridges at over 80°. Formation energies have the Fermi level at the method's own valence edge, and exchange atoms with hcp Hf and α-Ga. They leave out what the glass itself gained, where undoing the defect shows a gain. If the Hf held all the change, its formal valence would be the charge plus 3. An atom's spin or share is that in its Voronoi cell.", "charges_tried": ["+1", "0", "−1"], "site": "3 of 6", "place_angstrom": [4.85, 0.37, 1.41], "bonds_of_the_Ga_that_was_there_in_r2scan": "O at 1.90, O at 1.95, O at 1.96, O at 1.97, O at 1.98 Å", "the_host_cells_atoms_by_number_of_bonds_in_r2scan": {"Ga": {"4": 22, "5": 18, "6": 2}, "O": {"2": 3, "3": 56, "4": 4}}, "structure_before_relaxing_made_from_the_r2scan_host": {"lattice_angstrom": [[10.806, -0.07, -0.035], [-0.07, 10.583, -0.112], [-0.035, -0.112, 10.745]], "positions_angstrom": {"Ga1": [9.25, 9.66, 7.67], "Ga2": [9.23, 6.94, 7.1], "Ga3": [9.33, 4.71, 9.43], "Ga4": [7.07, 9.95, 10.01], "Ga5": [5.19, 6.93, 9.35], "Ga6": [2.98, 9.05, 2.95], "Ga7": [3.52, 6.32, 3.69], "Ga8": [4.7, 2.98, 5.58], "Ga9": [5.3, 7.41, 1.64], "Ga10": [4.58, 8.32, 5.96], "Ga11": [6.98, 2.64, 0.25], "Ga12": [6.96, 1.22, 7.16], "Ga13": [1.47, 4.55, 2.58], "Ga14": [0.19, 9.32, 2.29], "Ga15": [6.44, 6.15, 4.71], "Ga16": [2.56, 6.43, 0.53], "Ga17": [10.35, 1.29, 6.19], "Ga18": [8.07, 5.56, 0.99], "Ga19": [10.37, 1.89, 3.12], "Ga20": [6.03, 4.12, 8.46], "Ga21": [1.74, 10.31, -0.12], "Ga22": [2.32, 7.9, 8.3], "Ga23": [1.24, 3.4, 8.19], "Ga24": [3.61, 5.46, 6.91], "Ga25": [7.68, 8.98, 5.11], "Ga26": [8.5, 3.92, 6.48], "Ga27": [1.06, 5.81, 5.72], "Ga28": [9.66, 6.29, 3.71], "Ga29": [7.96, 0.65, 2.39], "Ga30": [4.7, 3.48, 2.39], "Ga31": [4.65, 10.1, 8.8], "Ga32": [5.39, 0.29, 4.36], "Ga33": [8.11, 8.37, 2.28], "Ga34": [7.47, 3.68, 3.42], "Ga35": [2.36, 1.11, 4.75], "Ga36": [1.15, 9.05, 5.66], "Ga37": [2.24, 0.47, 7.78], "Ga38": [9.81, 0.41, 0.25], "Ga39": [1.0, 3.13, 0.18], "Ga40": [10.54, 7.56, 10.1], "Ga41": [3.93, 2.06, 10.05], "O42": [7.3, 3.02, 7.6], "O43": [4.03, 2.16, 1.29], "O44": [7.8, 7.31, 4.15], "O45": [8.97, 5.25, 7.72], "O46": [2.43, 10.4, 5.97], "O47": [5.88, 9.41, 5.22], "O48": [7.6, 4.71, 5.08], "O49": [1.52, 7.55, 6.65], "O50": [6.42, -0.01, 8.35], "O51": [4.71, 4.01, 7.12], "O52": [0.65, 1.14, 10.65], "O53": [0.64, 2.98, 2.08], "O54": [6.47, 5.82, 8.82], "O55": [2.88, 5.59, 5.24], "O56": [3.67, 0.01, 10.57], "O57": [6.49, 3.72, 1.75], "O58": [2.41, 3.07, 9.69], "O59": [0.94, 1.73, 7.51], "O60": [1.57, 7.26, 9.98], "O61": [0.52, 1.32, 4.57], "O62": [8.13, 8.39, 6.76], "O63": [10.63, 9.95, 6.46], "O64": [3.3, 4.61, 2.74], "O65": [6.13, 0.89, 2.8], "O66": [9.85, 7.72, 2.46], "O67": [3.65, 0.28, 3.68], "O68": [5.66, 8.67, 9.78], "O69": [8.1, 9.8, 3.56], "O70": [9.49, 6.14, 10.61], "O71": [8.54, 1.73, 0.84], "O72": [4.73, 9.13, 1.98], "O73": [5.32, 6.62, 6.1], "O74": [4.41, 6.54, 0.26], "O75": [7.93, 4.1, 10.45], "O76": [6.15, 0.88, 0.12], "O77": [3.61, 6.48, 8.43], "O78": [10.01, 7.96, 8.4], "O79": [10.68, 3.52, 9.43], "O80": [7.88, 9.71, 0.99], "O81": [1.64, 4.89, 7.27], "O82": [8.57, 0.55, 6.6], "O83": [5.33, 6.34, 3.2], "O84": [2.98, 2.71, 5.21], "O85": [10.66, 9.24, 0.26], "O86": [1.43, 5.0, 0.78], "O87": [1.9, 9.82, 1.63], "O88": [10.09, 0.29, 2.22], "O89": [3.86, 1.15, 8.33], "O90": [1.13, 9.03, 3.87], "O91": [0.55, 5.44, 3.86], "O92": [7.11, 7.12, 1.27], "O93": [5.56, 3.56, 4.05], "O94": [5.72, 1.45, 5.79], "O95": [3.53, 8.1, 4.49], "O96": [8.68, 5.05, 2.66], "O97": [2.68, 7.2, 2.23], "O98": [8.57, 2.17, 3.53], "O99": [9.99, 3.09, 6.06], "O100": [3.92, 8.87, 7.59], "O101": [8.78, 10.36, 9.31], "O102": [1.69, 9.66, 8.81], "O103": [5.48, 3.07, 9.85], "O104": [10.1, 6.5, 5.55], "Hf105": [4.85, 0.37, 1.41]}}, "gap_in_hse06_ev": 3.79, "gap_in_r2scan_ev": 2.62, "levels": [{"charges": "+1/0", "above_valence_edge_in_hse06_ev": null, "below_conduction_edge_in_hse06_ev": null, "notes_on_hse06": ["Here there is no value, as a carrier is spread over the cell at charge 0."]}, {"charges": "0/−1", "above_valence_edge_in_hse06_ev": null, "below_conduction_edge_in_hse06_ev": null, "notes_on_hse06": ["Here there is no value, as a carrier is spread over the cell at charge 0 and −1."]}], "states_in_hse06": [{"charge": "+1", "unpaired_electrons": 0, "lowest_of_the_charges_tried_at_fermi_levels": "throughout the gap", "formation_energy_in_r2scan_ev": -7.02, "correction_included_in_hse06_ev": 0.36, "bonds_of_the_added_Hf": "O at 1.96, O at 2.07, O at 2.14, O at 2.16, O at 2.18, O at 2.19, O at 2.30 Å", "unpaired_electrons_tried_in_either_method": [0], "starts": {"HSE06": 1, "r²SCAN": 6}, "largest_force_ev_per_angstrom": 0.034, "relaxed_positions_of_atoms_that_moved_over_0.15_angstrom": {"Ga14": [0.03, 9.22, 2.32], "Ga15": [6.35, 5.86, 4.66], "Ga23": [0.85, 3.34, 7.96], "Ga24": [3.41, 5.28, 7.04], "Ga25": [7.59, 8.76, 5.1], "Ga30": [4.7, 3.64, 2.6], "Ga31": [4.69, 10.14, 8.65], "Ga34": [7.63, 3.63, 3.4], "Ga41": [3.89, 2.15, 9.59], "O43": [3.96, 2.32, 1.61], "O44": [7.7, 7.16, 4.12], "O48": [7.88, 4.67, 5.02], "O50": [6.48, 0.15, 8.47], "O56": [3.68, 0.36, 10.3], "O57": [6.47, 3.65, 1.89], "O58": [2.33, 3.06, 9.5], "O59": [0.93, 1.58, 7.52], "O63": [10.55, 9.87, 6.28], "O72": [4.85, 9.01, 2.09], "O76": [6.14, 0.87, 0.3], "O82": [8.69, 0.69, 6.79], "O84": [3.13, 2.68, 5.14], "O85": [10.91, 9.18, 0.38], "O87": [2.49, 10.09, 1.46], "O89": [3.94, 1.16, 7.97], "O90": [1.19, 9.15, 3.7], "O93": [5.63, 3.88, 4.26], "O94": [5.88, 1.51, 5.79], "O99": [10.18, 3.12, 6.44], "Hf105": [4.54, 0.45, 1.54]}}, {"charge": "0", "unpaired_electrons": 1, "carriers": "some spread over the cell", "bonds_of_the_added_Hf": "O at 1.96, O at 2.07, O at 2.15, O at 2.17, O at 2.18, O at 2.18, O at 2.30 Å", "atoms_with_most_spin": [{"atom": "Ga15", "spin": 0.02, "from_the_added_atom_angstrom": 6.4, "bonds": "O at 1.82, O at 1.90, O at 1.95, O at 1.97, O at 2.16 Å"}], "unpaired_electrons_tried_in_either_method": [1], "starts": {"HSE06": 2, "r²SCAN": 8}, "largest_force_ev_per_angstrom": 0.017, "relaxed_positions_of_atoms_that_moved_over_0.15_angstrom": {"Ga14": [0.03, 9.22, 2.31], "Ga15": [6.35, 5.87, 4.67], "Ga23": [0.87, 3.34, 7.96], "Ga24": [3.43, 5.3, 7.02], "Ga25": [7.6, 8.77, 5.11], "Ga30": [4.7, 3.64, 2.6], "Ga31": [4.69, 10.14, 8.65], "Ga34": [7.62, 3.63, 3.4], "Ga41": [3.89, 2.16, 9.58], "O43": [3.96, 2.32, 1.61], "O44": [7.7, 7.17, 4.12], "O48": [7.88, 4.68, 5.02], "O50": [6.48, 0.15, 8.46], "O56": [3.69, 0.37, 10.29], "O58": [2.33, 3.07, 9.49], "O59": [0.94, 1.57, 7.52], "O63": [10.55, 9.87, 6.27], "O72": [4.85, 9.0, 2.08], "O76": [6.15, 0.87, 0.29], "O82": [8.7, 0.69, 6.79], "O84": [3.13, 2.68, 5.14], "O85": [10.91, 9.19, 0.38], "O87": [2.5, 10.09, 1.44], "O89": [3.94, 1.16, 7.96], "O90": [1.2, 9.16, 3.69], "O93": [5.63, 3.87, 4.26], "O94": [5.89, 1.51, 5.78], "O99": [10.2, 3.12, 6.44], "Hf105": [4.54, 0.45, 1.53]}}, {"charge": "−1", "unpaired_electrons": 0, "carriers": "some spread over the cell", "bonds_of_the_added_Hf": "O at 1.96, O at 2.07, O at 2.15, O at 2.17, O at 2.17, O at 2.18, O at 2.30 Å", "unpaired_electrons_tried_in_either_method": [0, 2], "starts": {"HSE06": 2, "r²SCAN": 11}, "largest_force_ev_per_angstrom": 0.015, "relaxed_positions_of_atoms_that_moved_over_0.15_angstrom": {"Ga14": [0.02, 9.23, 2.31], "Ga15": [6.34, 5.87, 4.68], "Ga23": [0.89, 3.35, 7.95], "Ga24": [3.48, 5.34, 6.99], "Ga25": [7.61, 8.79, 5.11], "Ga28": [9.54, 6.21, 3.78], "Ga30": [4.69, 3.64, 2.59], "Ga31": [4.69, 10.14, 8.65], "Ga37": [2.3, 0.4, 7.65], "Ga41": [3.89, 2.16, 9.56], "O43": [3.95, 2.31, 1.6], "O44": [7.68, 7.18, 4.12], "O48": [7.87, 4.69, 5.03], "O50": [6.48, 0.14, 8.46], "O56": [3.69, 0.37, 10.28], "O58": [2.34, 3.09, 9.48], "O59": [0.95, 1.58, 7.52], "O63": [10.55, 9.87, 6.27], "O72": [4.84, 9.01, 2.08], "O76": [6.14, 0.88, 0.29], "O82": [8.7, 0.69, 6.8], "O84": [3.12, 2.67, 5.14], "O85": [10.91, 9.19, 0.37], "O87": [2.51, 10.09, 1.43], "O89": [3.95, 1.16, 7.95], "O90": [1.19, 9.17, 3.68], "O93": [5.62, 3.87, 4.25], "O94": [5.89, 1.5, 5.78], "O99": [10.21, 3.13, 6.43], "Hf105": [4.54, 0.45, 1.52]}}]}